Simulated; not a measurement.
{"series": "Guests put into the same voids of amorphous W₃₆Si₁₄N₅₀, in which only the guest changes", "guest": "W", "host": "amorphous W₃₆Si₁₄N₅₀", "what": "One extra W atom, put in turn into each cell's roomiest void and the roomiest that lies 4.5 Å or more from that, and the lowest way that was found out of the place in which it comes to rest. That can be the site of a host atom, which it has pushed away. These are single hops, often uphill or with neighbours moving too, and not a path across the film.", "method": "Plane-wave PAW DFT in our DFT code, in neutral cells at the host's own lattice, with a Gaussian smearing of 0.1 eV and no vibrational terms. r²SCAN relaxed the atoms to about 0.025 eV/Å, and ran climbing-image elastic bands to 0.06, at the one k-point (¼, ¼, ¼) and without the program's default test that a top has only one unstable direction. Its energies are single points with a search for lower electronic states, on a shifted 2×2×2 mesh, with a smooth cutoff centred on 510 eV, and are extrapolated to no smearing. PBEsol and RPBE have the same structures, scaled to the host's volume in that functional, with no relaxation or search of their own, so a very low barrier can come out negative. They start from r²SCAN's state, or for a foreign guest from V to Ni afresh, with a moment on it.", "search": "The learned potential PET-MAD-S 1.6 let the guest fall, up to six times, to any lower state that it found within 2 Å or behind a barrier under 0.3 eV. It then pulled it in up to 16 directions until it rested in a well 2 Å or more away, and relaxed up to six of those paths. r²SCAN ran up to four of the lowest. From r²SCAN's start, another learned potential then made bands to up to 32 points around the guest, and r²SCAN ran up to three of the lowest. Where r²SCAN met a lower start, both searches proposed again from there, for up to six rounds in all. r²SCAN's lowest band from the last start that moves the guest 1.8 Å or more is given, with any that ends in a well preferred.", "definitions": "The solution energy is the cell's with the guest, less the host's and that of an atom of the guest's element. Where the host relaxed to a lower state once the guest was taken out, that state is the reference (host_settled_by_eV). The barrier is the path's top over its start, and the top over the element is the sum of those two. Any settling of the glass along the path counts in its top and end. Where the guest's resting place includes the chief moves of a still lower state, which the same cell reached once a guest was taken out in another run, that one is the reference (host_settled_in_another_run_by_eV). An element's reference is its crystal, relaxed in each functional: body-centred cubic W. A rate is (kT/h) exp(−barrier/kT), with that prefactor assumed, for a guest that is already at the start. It ignores the hop back, and so is no rate of diffusion. Neighbours lie within 0.45 Å of the sum of the two covalent radii. Charges and volumes are Bader's, and are null where the program warned of unstable basins at or beside the guest, and for Be, whose charges proved erratic. Moments are Hirshfeld's, and in a host that is otherwise no magnet a small one on the cell alone may be an artefact. atoms_near lists those within 3.6 Å of the guest, by their x, y and z from it in Å. band is at the one k-point, and gives each image's distance of the guest from its start in Å, and its energy in eV. Of the other bands, an unfinished one was usually stopped as too high, so its top is no saddle, and one to no well ends under 0.05 eV below its top. band's_warnings are the program's own codes. estimated_change_at_a_relaxed_volume_eV comes from the pressures and the bulk modulus, and isn't included in any value.", "lab_check": "This missed its check. It rests on three loose measurements of Cu's activation energy, with a mark of 25% on average. The last probably includes the energy of solution, and our mean top over the element is 58% under it. We found no value that we could use for amorphous Ta–N, Ta–Si–N, Ti–Si–N, W–N or a carbide. In 32 scored cases in metallic glasses the same barrier was on average 53% off, and too low in all. So these single hops' barriers and rates shouldn't be taken for those of long-range diffusion. No solution energy was checked.", "known_errors": "Sites differ, so in nitrides and carbides a case's mean solution energy has a standard error of about 0.24 eV (34% of its typical size), and its mean barrier one of 0.23 eV (18%). In other hosts those are 0.16 eV (26%) and 0.18 eV (16%). A missed path leaves a barrier too high, and a missed site leaves a solution energy too high and usually its barrier too low. A settling of the glass that no run exposed counts as binding, and leaves a solution energy too low. The later rounds of the search lowered the first round's top by over 0.1 eV in 161 of 791 voids. In 5% of hops the motion across the top is chiefly the host's, so the barrier of the guest's own step may differ. In 15 cases, a search twice as hard from another seed moved 90 solution energies by a mean of 0.24 eV (31% of their mean size): 22 down and 14 up by over 0.1 eV, and at worst by 2.0. It moved 88 barriers by a mean of 0.29 eV (22% of their mean size): 22 down and 24 up by over 0.1 eV, and at worst by 2.5. It moved those 15 cases' mean barriers by a mean of 0.16 eV (12% of their mean size). Going from the one k-point to the mesh moved 1309 barriers of voids and vacancies by a mean of 0.05 eV (5% of their mean size), and a 3×3×3 mesh then moved 16 voids' barriers by a mean of 0.02 eV (1% of their mean size). VASP's r²SCAN, on the same structures, differed from 23 barriers by a mean of 0.005 eV (0.5% of their mean size). The test of a top's order left 13 voids' barriers unchanged, 12 of them in metallic glasses. Three more, in trial cells of nitrides, gave no comparison, as the repeat found a lower start. No larger cell was tried.", "the_host": {"cells": "3 periodic cells with no surface, chosen from four or five for a low energy and no strong Bragg peak, though so small a cell can be partly ordered or demixed. Learned potentials quenched them from the melt (NEP89, under 1 GPa, at about 100 K/ps; PET-MAD-S 1.6 at about 200 K/ps), with springs to keep hot anions from pairing. The learned PET-MAD-S 1.6 annealed each briefly and kept whichever of 410 or more local disturbances, swaps of unlike atoms among them, lowered it, and r²SCAN relaxed it to about zero stress. Such a glass can still settle further, and a deposited film can be more porous, less pure or crystalline.", "atoms_in_a_cell": {"N": 56, "Si": 16, "W": 40}, "in_r²SCAN_without_spin": {"density_g_cm3": 10.64, "one_cell's_rough_bulk_modulus_GPa": 210, "states_at_the_Fermi_level_per_eV_and_atom": 0.23}}, "over_the_voids": {"solution_energy_eV": {"count": 6, "mean": {"r²SCAN": 0.55, "PBEsol": 0.34, "RPBE": 0.94}, "r²SCAN's_range": [-0.4, 2.0], "r²SCAN's_standard_error": 0.33, "methods'_agreement_beyond_0.05_eV": {"on_each_member's_sign": {"agree": 4, "disagree": 1, "too_close_to_tell": 1}, "on_each_pair's_order": {"agree": 14, "disagree": 1}}}, "barrier_eV": {"count": 6, "mean": {"r²SCAN": 1.89, "PBEsol": 1.87, "RPBE": 1.58}, "r²SCAN's_range": [1.15, 2.82], "r²SCAN's_standard_error": 0.3, "methods'_agreement_beyond_0.05_eV": {"on_each_member's_sign": {"agree": 6, "disagree": 0}, "on_each_pair's_order": {"agree": 13, "disagree": 1, "too_close_to_tell": 1}}}, "top_over_the_element_eV": {"count": 6, "mean": {"r²SCAN": 2.44, "PBEsol": 2.21, "RPBE": 2.52}, "r²SCAN's_range": [1.15, 3.54], "r²SCAN's_standard_error": 0.36, "methods'_agreement_beyond_0.05_eV": {"on_each_member's_sign": {"agree": 6, "disagree": 0}, "on_each_pair's_order": {"agree": 14, "disagree": 1}}}}, "voids": [{"cell": 1, "solution_energy_eV": {"r²SCAN": 0.72, "PBEsol": 0.77, "RPBE": 1.07}, "barrier_eV": {"r²SCAN": 1.27, "PBEsol": 0.99, "RPBE": 0.85}, "top_over_the_element_eV": {"r²SCAN": 1.99, "PBEsol": 1.75, "RPBE": 1.92}, "end_over_start_eV": {"r²SCAN": 0.53, "PBEsol": 0.02, "RPBE": 0.07}, "log10_of_the_hop's_rate_per_s": {"100 °C": {"r²SCAN": -4.3, "PBEsol": -0.4, "RPBE": 1.4, "spread": 5.7}, "400 °C": {"r²SCAN": 3.6, "PBEsol": 5.8, "RPBE": 6.8, "spread": 3.2}}, "in_r²SCAN": {"start's_distance_from_the_void_Å": 2.6, "at_the_start": {"neighbours": {"N": {"count": 6, "shortest_Å": 1.95, "mean_Å": 2.22}, "W": {"count": 7, "shortest_Å": 2.71, "mean_Å": 3.28}}, "charge_e": 1.96, "volume_Å³": 13.3, "moment_μB": 0.0, "atoms_near": "N 1.38 0.36 -1.33; N -1.22 0.86 -1.38; N 1.11 1.49 0.84; N 0.26 -0.41 2.23; N 0.60 -2.29 -0.52; N -2.40 -0.79 0.64; W 0.74 2.27 -1.29; W -0.55 2.76 1.03; W -2.66 1.33 0.40; Si -1.13 0.12 3.21; W -1.13 -0.03 -3.22; W 1.22 1.63 2.88; N -1.87 1.61 2.53; Si -3.10 -1.67 -0.71"}, "host_atoms_displaced_over_1_Å_at_the_start": {"N": 1}, "rise_in_the_cell's_pressure_on_insertion_GPa": -0.86, "estimated_change_at_a_relaxed_volume_eV": {"solution_energy": -0.02, "barrier": -0.09}, "at_the_top": {"neighbours": {"N": {"count": 4, "shortest_Å": 1.89, "mean_Å": 2.09}, "W": {"count": 7, "shortest_Å": 2.54, "mean_Å": 2.94}}, "charge_e": 1.49, "volume_Å³": 14.2, "moment_μB": 0.0, "atoms_near": "N 0.59 -0.33 1.77; N 0.46 -1.20 -1.53; N -1.94 -0.43 -0.46; N -0.21 1.33 -2.02; W 1.75 0.51 -1.77; W -1.78 1.76 -0.58; W -0.99 1.21 2.16; N 2.40 1.74 -0.28; W 2.23 1.08 1.74; W 0.82 2.94 0.63; W -1.52 -1.68 -2.23; W -3.18 -0.28 1.37; N -1.25 3.11 0.91"}, "moving_most_across_the_top": "W, 2.5 Å from the guest", "at_the_end": {"neighbours": {"N": {"count": 5, "shortest_Å": 1.99, "mean_Å": 2.18}, "W": {"count": 7, "shortest_Å": 2.59, "mean_Å": 3.0}}, "charge_e": 1.62, "volume_Å³": 12.7, "moment_μB": 0.0}, "jump_Å": 2.72, "neighbours_left_behind": 7, "other_atoms_that_moved_over_1_Å": ["W 2.9", "N 1.4", "N 1.3", "N 1.1"], "band": [[0.0, 0.0], [0.2, 0.65], [0.5, 0.54], [1.1, 0.66], [1.3, 0.69], [1.5, 0.53], [1.4, 0.34], [1.3, 0.56], [1.9, 1.27], [2.6, 0.29], [2.7, 0.52]], "band's_warnings": ["neb_end_point"], "other_bands'_tops_eV": ["2.05", "2.36", "2.74", "2.26 (to no well)", "3.28 (unfinished)"], "moved_with_spin": false, "rise_in_the_cell's_pressure_from_start_to_top_GPa": 3.22}}, {"cell": 1, "solution_energy_eV": {"r²SCAN": 2.0, "PBEsol": 1.61, "RPBE": 2.28}, "barrier_eV": {"r²SCAN": 1.54, "PBEsol": 1.59, "RPBE": 1.14}, "top_over_the_element_eV": {"r²SCAN": 3.54, "PBEsol": 3.21, "RPBE": 3.43}, "end_over_start_eV": {"r²SCAN": 0.3, "PBEsol": 0.19, "RPBE": -0.08}, "log10_of_the_hop's_rate_per_s": {"100 °C": {"r²SCAN": -7.9, "PBEsol": -8.6, "RPBE": -2.6, "spread": 6.0}, "400 °C": {"r²SCAN": 1.6, "PBEsol": 1.2, "RPBE": 4.6, "spread": 3.4}}, "in_r²SCAN": {"start's_distance_from_the_void_Å": 0.4, "at_the_start": {"neighbours": {"N": {"count": 5, "shortest_Å": 1.95, "mean_Å": 2.24}, "Si": {"count": 1, "shortest_Å": 2.76, "mean_Å": 2.76}, "W": {"count": 4, "shortest_Å": 2.6, "mean_Å": 2.88}}, "charge_e": 1.33, "volume_Å³": 14.1, "moment_μB": 0.0, "atoms_near": "N 1.13 -1.18 1.06; N -1.20 -1.32 -1.23; N 0.84 1.76 0.97; N 1.32 0.77 -1.77; N -1.94 1.63 -0.28; W 2.44 -0.73 -0.52; W -1.14 1.97 1.49; Si -2.02 -1.86 0.33; W 0.58 0.23 2.72; N 1.24 -1.87 -2.21; Si -0.17 -2.73 -1.68; Si 1.08 -0.36 -3.02; Si 2.42 2.37 0.36; W -0.13 -2.86 1.86; N -1.54 0.82 2.94; N 3.32 0.93 0.15; Si -2.53 -0.86 -2.33; N -0.49 -1.43 3.22; N -0.04 -3.58 -0.23"}, "host_atoms_displaced_over_1_Å_at_the_start": {}, "rise_in_the_cell's_pressure_on_insertion_GPa": 0.53, "estimated_change_at_a_relaxed_volume_eV": {"solution_energy": 0.0, "barrier": -0.08}, "at_the_top": {"neighbours": {"N": {"count": 4, "shortest_Å": 1.95, "mean_Å": 2.2}, "Si": {"count": 3, "shortest_Å": 2.55, "mean_Å": 2.87}, "W": {"count": 5, "shortest_Å": 2.63, "mean_Å": 2.94}}, "charge_e": 1.15, "volume_Å³": 15.6, "moment_μB": 0.0, "cell's_moment_μB": 0.2, "atoms_near": "N 1.20 1.02 1.16; N -0.77 -2.08 -0.40; N 0.08 -0.37 -2.27; N -2.07 0.19 -1.01; Si -1.32 -1.25 -1.79; W 2.23 1.28 -0.57; W -1.02 -1.24 2.13; W 1.62 -0.71 2.18; Si -2.83 -0.31 0.52; N 0.72 2.27 -1.69; W -0.05 1.67 2.59; Si 0.16 1.22 -2.90; N 0.61 -2.42 2.34; W 3.23 -1.33 -0.44; N 1.98 -2.27 -1.90"}, "moving_most_across_the_top": "N, 4.0 Å from the guest", "at_the_end": {"neighbours": {"N": {"count": 5, "shortest_Å": 2.04, "mean_Å": 2.22}, "Si": {"count": 2, "shortest_Å": 2.71, "mean_Å": 2.93}, "W": {"count": 7, "shortest_Å": 2.64, "mean_Å": 2.87}}, "charge_e": 1.23, "volume_Å³": 12.6, "moment_μB": 0.0, "cell's_moment_μB": 0.3}, "jump_Å": 3.52, "neighbours_left_behind": 7, "other_atoms_that_moved_over_1_Å": [], "band": [[0.0, 0.0], [0.2, 0.69], [0.6, 1.36], [1.2, 1.2], [1.6, 1.19], [1.8, 1.46], [2.2, 1.14], [3.0, 0.47], [3.0, 1.14], [3.3, 0.74], [3.5, 0.34]], "other_bands'_tops_eV": ["1.46", "1.73", "1.87 (unfinished)", "2.26 (unfinished)", "2.70 (unfinished)"], "moved_with_spin": false, "rise_in_the_cell's_pressure_from_start_to_top_GPa": 1.61}}, {"cell": 2, "took_the_site_of_a_host_atom": "W", "solution_energy_eV": {"r²SCAN": 0.44, "PBEsol": 0.26, "RPBE": 0.91}, "barrier_eV": {"r²SCAN": 1.82, "PBEsol": 1.94, "RPBE": 1.89}, "top_over_the_element_eV": {"r²SCAN": 2.25, "PBEsol": 2.2, "RPBE": 2.8}, "end_over_start_eV": {"r²SCAN": 1.45, "PBEsol": 1.43, "RPBE": 1.65}, "log10_of_the_hop's_rate_per_s": {"100 °C": {"r²SCAN": -11.7, "PBEsol": -13.4, "RPBE": -12.6, "spread": 1.7}, "400 °C": {"r²SCAN": -0.5, "PBEsol": -1.4, "RPBE": -1.0, "spread": 0.9}}, "in_r²SCAN": {"start's_distance_from_the_void_Å": 2.4, "at_the_start": {"neighbours": {"N": {"count": 5, "shortest_Å": 2.04, "mean_Å": 2.21}, "Si": {"count": 2, "shortest_Å": 2.59, "mean_Å": 2.74}, "W": {"count": 5, "shortest_Å": 2.64, "mean_Å": 2.99}}, "charge_e": 1.56, "volume_Å³": 13.6, "moment_μB": 0.0, "atoms_near": "N -0.34 0.70 1.89; N 2.01 -0.60 0.04; N -0.28 -1.86 -0.95; N 0.63 0.44 -2.13; N -0.45 2.41 -0.61; Si -2.49 0.71 -0.03; W 1.70 -0.27 2.00; W -2.22 -1.84 -0.26; Si -0.29 1.87 -2.20; W 1.46 -2.57 0.31; N -2.36 -1.37 1.65; W -0.79 -1.03 2.93; W 0.46 -1.43 -2.85; Si 3.12 -0.08 -1.15; Si -1.53 1.93 2.43"}, "host_atoms_displaced_over_1_Å_at_the_start": {"W": 1}, "rise_in_the_cell's_pressure_on_insertion_GPa": 0.2, "estimated_change_at_a_relaxed_volume_eV": {"solution_energy": 0.0, "barrier": 0.0}, "at_the_top": {"neighbours": {"N": {"count": 5, "shortest_Å": 1.99, "mean_Å": 2.24}, "Si": {"count": 3, "shortest_Å": 2.82, "mean_Å": 2.93}, "W": {"count": 3, "shortest_Å": 2.56, "mean_Å": 3.26}}, "charge_e": 1.72, "volume_Å³": 15.2, "moment_μB": 0.8, "cell's_moment_μB": 1.2, "moment's_size_in_each_method_μB": {"r²SCAN": 0.8, "PBEsol": 0.3, "RPBE": 0.6}, "atoms_near": "N 0.80 -1.82 -0.14; N -1.26 -0.43 1.56; N -1.56 1.17 -0.88; N 1.81 0.36 -1.35; W 0.67 -1.62 1.87; N -0.33 -0.74 -2.58; Si 1.99 -1.46 -1.37; N 0.14 2.82 0.34; Si -1.43 0.57 -2.49; Si -1.57 2.61 0.07; Si -2.58 0.66 2.15; W 2.83 0.14 2.11; N -2.23 2.28 1.65"}, "moving_most_across_the_top": "the guest", "at_the_end": {"neighbours": {"N": {"count": 5, "shortest_Å": 2.18, "mean_Å": 2.25}, "Si": {"count": 2, "shortest_Å": 2.88, "mean_Å": 2.9}, "W": {"count": 4, "shortest_Å": 2.59, "mean_Å": 3.02}}, "charge_e": null, "moment_μB": 0.9, "cell's_moment_μB": 1.0, "moment's_size_in_each_method_μB": {"r²SCAN": 0.9, "PBEsol": 0.0, "RPBE": 0.4}}, "jump_Å": 2.47, "neighbours_left_behind": 8, "other_atoms_that_moved_over_1_Å": [], "band": [[0.0, 0.0], [0.1, 0.04], [0.5, 0.57], [0.9, 1.27], [1.4, 1.72], [1.7, 1.87], [2.1, 1.66], [2.5, 1.47]], "other_bands'_tops_eV": ["1.87", "1.87", "1.88", "3.25 (unfinished)"], "moved_with_spin": false, "rise_in_the_cell's_pressure_from_start_to_top_GPa": -0.26}}, {"cell": 2, "solution_energy_eV": {"r²SCAN": 0.54, "PBEsol": 0.11, "RPBE": 0.75}, "barrier_eV": {"r²SCAN": 2.77, "PBEsol": 2.93, "RPBE": 2.52}, "top_over_the_element_eV": {"r²SCAN": 3.31, "PBEsol": 3.05, "RPBE": 3.27}, "end_over_start_eV": {"r²SCAN": 2.68, "PBEsol": 2.91, "RPBE": 2.3}, "log10_of_the_hop's_rate_per_s": {"100 °C": {"r²SCAN": -24.5, "PBEsol": -26.7, "RPBE": -21.1, "spread": 5.6}, "400 °C": {"r²SCAN": -7.6, "PBEsol": -8.8, "RPBE": -5.7, "spread": 3.1}}, "in_r²SCAN": {"start's_distance_from_the_void_Å": 1.4, "at_the_start": {"neighbours": {"N": {"count": 5, "shortest_Å": 2.0, "mean_Å": 2.15}, "Si": {"count": 1, "shortest_Å": 2.55, "mean_Å": 2.55}, "W": {"count": 7, "shortest_Å": 2.84, "mean_Å": 3.12}}, "charge_e": 1.57, "volume_Å³": 13.7, "moment_μB": 0.0, "cell's_moment_μB": 0.3, "atoms_near": "N 0.41 0.60 1.87; N -1.71 0.30 -1.14; N 2.10 0.02 -0.58; N 0.28 -1.45 -1.62; N -1.66 -1.01 1.22; Si 0.02 2.55 -0.01; W 0.12 -1.26 2.54; W -1.84 -1.53 -1.84; W 2.47 1.78 0.05; W -3.00 0.50 0.69; W 2.23 -1.87 -1.16; W -1.27 1.74 2.49; W -1.92 2.36 -1.49; N -1.68 -2.92 -0.49; N 0.88 1.01 -3.27"}, "host_atoms_displaced_over_1_Å_at_the_start": {}, "rise_in_the_cell's_pressure_on_insertion_GPa": 0.8, "estimated_change_at_a_relaxed_volume_eV": {"solution_energy": -0.01, "barrier": -0.08}, "at_the_top": {"neighbours": {"N": {"count": 2, "shortest_Å": 2.05, "mean_Å": 2.23}, "Si": {"count": 1, "shortest_Å": 2.3, "mean_Å": 2.3}, "W": {"count": 8, "shortest_Å": 2.52, "mean_Å": 2.87}}, "charge_e": 0.37, "volume_Å³": 15.9, "moment_μB": 0.0, "cell's_moment_μB": 0.6, "atoms_near": "N -0.32 0.52 -1.96; Si -0.32 -1.73 1.49; N -2.19 0.95 0.33; W -0.89 1.43 1.88; W -0.04 2.34 -1.26; W 1.93 -0.10 -1.84; W 1.68 2.06 0.72; W -0.35 -1.46 -2.42; W -2.66 -0.77 1.22; N -0.42 3.03 0.63; N 1.67 -2.06 -1.65; W 1.82 -2.57 0.46; W 3.11 -0.25 0.97; N 1.98 2.40 -1.18"}, "moving_most_across_the_top": "the guest", "at_the_end": {"neighbours": {"N": {"count": 1, "shortest_Å": 2.05, "mean_Å": 2.05}, "Si": {"count": 1, "shortest_Å": 2.29, "mean_Å": 2.29}, "W": {"count": 9, "shortest_Å": 2.58, "mean_Å": 2.93}}, "charge_e": 0.06, "volume_Å³": 16.4, "moment_μB": 0.0}, "jump_Å": 3.31, "neighbours_left_behind": 9, "other_atoms_that_moved_over_1_Å": ["W 1.2", "N 1.0"], "band": [[0.0, 0.0], [0.4, 0.11], [1.0, 0.83], [1.9, 1.96], [2.1, 2.25], [2.9, 2.61], [3.3, 2.47]], "other_bands'_tops_eV": ["2.75", "2.76", "2.17 (to no well)", "2.96 (unfinished)"], "moved_with_spin": false, "rise_in_the_cell's_pressure_from_start_to_top_GPa": 1.44}}, {"cell": 3, "solution_energy_eV": {"r²SCAN": 0.0, "PBEsol": -0.18, "RPBE": 0.61}, "barrier_eV": {"r²SCAN": 1.15, "PBEsol": 1.07, "RPBE": 0.83}, "top_over_the_element_eV": {"r²SCAN": 1.15, "PBEsol": 0.89, "RPBE": 1.44}, "end_over_start_eV": {"r²SCAN": 1.01, "PBEsol": 1.11, "RPBE": 0.59}, "log10_of_the_hop's_rate_per_s": {"100 °C": {"r²SCAN": -2.7, "PBEsol": -1.6, "RPBE": 1.7, "spread": 4.4}, "400 °C": {"r²SCAN": 4.5, "PBEsol": 5.1, "RPBE": 6.9, "spread": 2.4}}, "host_settled_in_another_run_by_eV": {"r²SCAN": 0.83}, "in_r²SCAN": {"start's_distance_from_the_void_Å": 0.7, "at_the_start": {"neighbours": {"N": {"count": 4, "shortest_Å": 1.91, "mean_Å": 2.01}, "W": {"count": 8, "shortest_Å": 2.63, "mean_Å": 3.32}}, "charge_e": 1.9, "volume_Å³": 14.0, "moment_μB": 0.0, "atoms_near": "N -1.42 0.30 1.24; N -0.51 -1.67 -0.90; N 2.05 0.26 0.16; N -1.16 0.62 -1.64; W -0.12 -2.47 0.90; W -3.14 -0.54 0.12; Si 2.67 1.88 0.24; W -1.83 -1.24 -2.45; N -2.27 -2.22 0.94; W 2.43 -1.61 1.58; N -0.25 3.25 -0.67; W -0.74 2.32 -2.46; N 0.09 -1.85 2.94; W 3.16 -1.10 -1.03; W -1.17 1.42 3.08; W -1.90 -1.29 2.75"}, "host_atoms_displaced_over_1_Å_at_the_start": {}, "rise_in_the_cell's_pressure_on_insertion_GPa": -0.71, "estimated_change_at_a_relaxed_volume_eV": {"solution_energy": 0.01, "barrier": -0.03}, "at_the_top": {"neighbours": {"N": {"count": 5, "shortest_Å": 1.89, "mean_Å": 2.06}, "W": {"count": 5, "shortest_Å": 2.76, "mean_Å": 3.03}}, "charge_e": 1.92, "volume_Å³": 13.0, "moment_μB": 0.0, "atoms_near": "N -0.04 -1.30 1.38; N 1.89 -0.52 -0.57; N -1.95 0.64 0.42; N -0.75 -0.99 -1.70; N 0.51 1.65 -1.32; W -1.00 2.56 -0.28; W -2.45 -1.25 -0.44; W 1.02 -0.39 -2.64; N 2.15 0.21 2.40; W 2.94 -1.01 1.04; W -0.13 -3.01 -1.69; N 2.00 2.72 0.75"}, "moving_most_across_the_top": "N, 3.2 Å from the guest", "at_the_end": {"neighbours": {"N": {"count": 5, "shortest_Å": 1.97, "mean_Å": 2.04}, "W": {"count": 7, "shortest_Å": 2.81, "mean_Å": 3.24}}, "charge_e": 1.95, "volume_Å³": 12.8, "moment_μB": 0.0}, "jump_Å": 2.35, "neighbours_left_behind": 7, "other_atoms_that_moved_over_1_Å": [], "band": [[0.0, 0.0], [0.4, 0.38], [1.1, 0.43], [1.3, 0.5], [1.8, 0.8], [2.0, 1.13], [2.4, 1.0]], "other_bands'_tops_eV": ["1.14", "1.21", "1.35 (unfinished)", "1.62 (unfinished)"], "moved_with_spin": false, "rise_in_the_cell's_pressure_from_start_to_top_GPa": 1.14}}, {"cell": 3, "doubts": ["Some of these results are doubtful; see the notes after them."], "solution_energy_eV": {"r²SCAN": -0.4, "PBEsol": -0.55, "RPBE": 0.01}, "barrier_eV": {"r²SCAN": 2.82, "PBEsol": 2.69, "RPBE": 2.26}, "top_over_the_element_eV": {"r²SCAN": 2.41, "PBEsol": 2.14, "RPBE": 2.27}, "end_over_start_eV": {"r²SCAN": 2.2, "PBEsol": 2.13, "RPBE": 1.82}, "log10_of_the_hop's_rate_per_s": {"100 °C": {"r²SCAN": -25.1, "PBEsol": -23.4, "RPBE": -17.7, "spread": 7.4}, "400 °C": {"r²SCAN": -7.9, "PBEsol": -7.0, "RPBE": -3.8, "spread": 4.1}}, "host_settled_in_another_run_by_eV": {"r²SCAN": 0.83}, "in_r²SCAN": {"start's_distance_from_the_void_Å": 3.1, "at_the_start": {"neighbours": {"N": {"count": 5, "shortest_Å": 1.99, "mean_Å": 2.08}, "Si": {"count": 2, "shortest_Å": 2.84, "mean_Å": 2.85}, "W": {"count": 5, "shortest_Å": 2.71, "mean_Å": 3.12}}, "charge_e": 2.06, "volume_Å³": 11.7, "moment_μB": 0.0, "atoms_near": "N 1.72 0.31 0.96; N -0.85 1.80 -0.03; N 0.75 0.10 -1.88; N -0.48 -2.01 -0.39; N -0.28 -0.93 2.06; W -1.18 -0.89 -2.27; W -2.63 0.66 -0.19; Si -1.78 -0.12 2.21; Si 1.28 -0.30 2.53; W -2.60 -1.86 -0.06; Si 0.45 -3.06 -1.41; W 0.39 3.40 -0.04; N -1.37 1.45 2.85; N 2.91 1.82 -0.85; W -0.82 -3.04 1.66"}, "host_atoms_displaced_over_1_Å_at_the_start": {"W": 3}, "rise_in_the_cell's_pressure_on_insertion_GPa": -1.05, "estimated_change_at_a_relaxed_volume_eV": {"solution_energy": 0.01, "barrier": -0.15}, "at_the_top": {"neighbours": {"N": {"count": 5, "shortest_Å": 1.93, "mean_Å": 2.1}, "Si": {"count": 2, "shortest_Å": 2.61, "mean_Å": 2.61}, "W": {"count": 5, "shortest_Å": 2.71, "mean_Å": 3.2}}, "charge_e": 1.87, "volume_Å³": 12.8, "moment_μB": 0.0, "atoms_near": "N -0.96 0.57 1.57; N -0.88 1.14 -1.29; N 1.92 -0.64 -0.04; N 0.05 -1.97 0.94; N 1.17 2.05 0.66; Si -1.63 -1.91 0.70; Si 1.62 -1.47 1.44; W -2.25 -0.43 -1.44; W 0.58 2.54 -1.24; N 1.56 -0.09 2.60; W 0.13 1.76 2.64; N 0.98 -1.15 -3.19; W -2.83 1.23 1.75; N -2.18 2.75 0.59"}, "moving_most_across_the_top": "W, 5.1 Å from the guest", "at_the_end": {"neighbours": {"N": {"count": 5, "shortest_Å": 1.94, "mean_Å": 2.09}, "Si": {"count": 2, "shortest_Å": 2.64, "mean_Å": 2.91}, "W": {"count": 6, "shortest_Å": 2.69, "mean_Å": 3.07}}, "charge_e": 1.91, "volume_Å³": 12.3, "moment_μB": 0.0}, "jump_Å": 2.25, "neighbours_left_behind": 6, "other_atoms_that_moved_over_1_Å": [], "band": [[0.0, 0.0], [0.5, 1.29], [1.4, 2.74], [1.7, 2.58], [1.7, 2.81], [1.8, 2.32], [2.0, 2.19], [2.2, 2.18], [2.4, 2.02], [2.3, 2.33], [2.2, 2.21]], "band's_warnings": ["neb_end_point"], "other_bands'_tops_eV": ["2.83", "2.86", "3.01 (unfinished)"], "proposed_paths_that_gave_no_band": 1, "moved_with_spin": false, "rise_in_the_cell's_pressure_from_start_to_top_GPa": 3.02}, "notes_on_the_results": {"doubts": ["The motion across the top is chiefly that of other atoms, so the barrier of the hopping atom's own step may differ."]}}], "run_times": ["a search for paths on the learned potential PET-MAD-S 1.6 (113 atoms): 3,133 s on 16 vCPUs (AMD EPYC).", "r²SCAN relaxations and elastic bands in our DFT code, for a guest in a void, 16 runs (113 atoms): 390 to 4,206 s each on 16 vCPUs (AMD EPYC, AMD EPYC 9755, Intel Xeon, Intel Xeon 6975P-C).", "searches for saddles and their ends with a learned potential, and not DFT, 9 runs (113 atoms): 67 to 189 s each on one shared H100.", "a search for paths on the learned potential PET-MAD-S 1.6, 5 runs (113 atoms): 2,088 to 2,773 s each on 4 vCPUs (AMD EPYC, Intel Xeon).", "r²SCAN relaxations and elastic bands in our DFT code, for a guest in a void, 4 runs (113 atoms): 69 to 148 s each on one H100.", "searches for lower electronic states, and single points in r²SCAN, PBEsol and RPBE, in our DFT code, 3 runs (112 to 113 atoms): 33 to 89 s each on one H100.", "searches for lower electronic states, and single points in r²SCAN, PBEsol and RPBE, in our DFT code, 5 runs (112 to 113 atoms): 1,102 to 6,454 s each on 16 vCPUs (AMD EPYC, AMD EPYC 9755, Intel Xeon).", "r²SCAN relaxation of an element's crystal in our DFT code (1 atoms): 9 s on 8 vCPUs (AMD EPYC).", "PBEsol relaxation of an element's crystal in our DFT code (1 atoms): 7 s on 8 vCPUs (AMD EPYC).", "RPBE relaxation of an element's crystal in our DFT code (1 atoms): 8 s on 8 vCPUs (AMD EPYC).", "searches for lower electronic states, and single points in r²SCAN, PBEsol and RPBE, in our DFT code, 2 runs (112 atoms): 36 to 47 s each on one H200."]}